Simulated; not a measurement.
{"material": "amorphous Si₆₈Sr₃₂ oxynitride with 68% N", "family": "silicate glasses and oxynitrides", "design": {"base": "Si", "second": "Sr", "second_percent": 32, "third": null, "third_percent": 0, "fourth": null, "fourth_percent": 0, "nitrogen": 68}, "nominal_atomic_percent": {"N": 37.83, "O": 17.8, "Si": 30.17, "Sr": 14.2}, "method": "One cell of this glass, which learned potentials quenched from the melt and DFT then relaxed. One cell's values scatter about the glass's. Springs kept the hot anions from pairing. So fast a quench leaves more disorder than a real glass has, and the composition may really crystallise or unmix. VASP then calculated the cells in r²SCAN+rVV10 at one k-point, without spin. A cell counts as relaxed if no force is over 0.15 eV/Å. A learned potential proposes how the ions follow a strain or a field, and directions in which it slides are pinned. That can leave one cell's modulus a fifth too high. The moduli are Voigt's averages, an upper bound. Neighbours are counted within 1.32 times the cation's usual distance to its three nearest anions, and their means are over the cations. The mean bond length averages each kind of bond's median. The formation energy is from the elements' crystals and molecules, whose runs had their own cutoff and k-meshes, with no correction. The electrons' responses are plain r²SCAN's. The spectrum is of independent electrons on a finer mesh, with the empty bands raised by HSE06's shift. Tauc's line is fitted where α is 30,000 to 200,000 per cm, and no gap is given where it ends well below the cells' lowest transitions. The index is at 633 nm, from ε∞ in a finite field, with that spectrum's dispersion.", "check_against_measurements": {"summary": "Against measurements on dense films and bulk glasses of oxides and oxynitrides, this method's mean error, and its root-mean-square error in a change, were: density 1% low and 5% (45 cases); Young's modulus 18% low and 21% (29 cases); index 1% high and 3% (34 cases); dielectric constant κ 3% low and 37% (76 cases); Tauc gap 13% low and 23% (31 cases, and 1 with no value). Over amorphous materials of all sorts, they were 1% high and 2% for 50 bond lengths, and 1% high and 13% for 53 coordination numbers. No formation energy or thermal conductivity was compared.", "properties": {"density": {"bar": "met", "least_change_taken_as_resolved": "12%"}, "Young's modulus": {"bar": "missed, with an error in a change of 21% (23% among films), against a bar of 11% and 64% for predicting no change", "least_change_taken_as_resolved": "26%"}, "refractive index": {"bar": "missed, with an error in a change of 4.1% among films, against a bar of 3.5% and 19% for predicting no change", "least_change_taken_as_resolved": "7%"}, "dielectric constant κ": {"bar": "missed, with an error in a change of 37% (45% among films), against a bar of 15% and 90% for predicting no change", "least_change_taken_as_resolved": "45%"}, "Tauc gap": {"bar": "missed, with an error in a change of 23%, against a bar of 9% and 39% for predicting no change", "least_change_taken_as_resolved": "26%"}, "mean bond length": {"bar": "missed, with an error in a change of 2.7% among films, against a bar of 2% and 22% for predicting no change", "least_change_taken_as_resolved": "4%"}, "mean coordination number": {"bar": "missed, with an error in a change of 13% (15% among films), against a bar of 10% and 69% for predicting no change", "least_change_taken_as_resolved": "17%"}}}, "atoms_in_the_cell": {"N": 38, "O": 17, "Si": 30, "Sr": 14}, "density_g_per_cm3": 3.493, "youngs_modulus_gpa": 141.383, "mean_coordination": 4.932, "mean_bond_length_angstrom": 2.142, "formation_energy_ev_per_atom": -1.799, "static_dielectric_constant": 9.779, "refractive_index": 1.897, "tauc_gap_ev": 4.399, "bulk_modulus_gpa": 93.986, "shear_modulus_gpa": 56.586, "electronic_dielectric_constant": 3.493, "hse06_gap_between_levels_at_gamma_ev": 3.687, "failures": [], "structure_from_the_learned_potential": {"cubic_cell_side_angstrom": 11.107, "positions_angstrom": {"N": [[1.373, 0.098, 9.551], [3.308, 7.477, 8.524], [7.884, 6.948, 9.772], [1.124, 2.764, 8.765], [6.368, 9.719, 5.507], [5.505, 8.35, 3.283], [9.733, 5.875, 8.682], [7.915, 2.264, 0.129], [2.826, 6.234, 5.831], [1.183, 10.954, 1.178], [1.24, 5.611, 7.961], [3.895, 3.728, 1.483], [3.657, 9.678, 10.517], [9.977, 10.965, 4.571], [7.456, 1.15, 4.177], [0.27, 8.79, 2.993], [7.455, 4.111, 9.346], [1.148, 10.333, 5.127], [0.681, 1.581, 3.244], [0.623, 1.727, 6.068], [9.384, 0.591, 1.968], [0.099, 2.073, 0.308], [7.661, 7.097, 4.872], [5.646, 0.872, 6.419], [3.413, 3.965, 4.273], [3.032, 4.456, 9.868], [6.779, 6.946, 1.215], [3.883, 7.133, 1.281], [10.2, 3.719, 7.186], [3.126, 9.567, 2.283], [4.736, 0.065, 3.81], [7.609, 4.019, 5.128], [1.633, 8.647, 0.456], [5.497, 9.585, 8.259], [3.397, 3.835, 7.16], [7.268, 5.963, 7.274], [3.427, 10.485, 6.788], [8.518, 3.253, 2.678]], "O": [[9.945, 6.265, 3.512], [10.44, 7.067, 10.973], [5.823, 3.107, 3.16], [3.342, 8.791, 4.717], [6.843, 1.349, 9.047], [5.413, 7.687, 10.064], [9.742, 8.766, 8.889], [7.588, 9.213, 11.078], [1.552, 8.347, 6.697], [5.275, 2.932, 10.421], [10.231, 6.044, 6.015], [5.26, 5.602, 2.948], [8.001, 9.588, 3.423], [9.987, 8.436, 5.294], [9.961, 1.271, 8.219], [5.298, 5.322, 5.783], [2.861, 1.953, 10.81]], "Si": [[7.311, 2.954, 3.861], [3.684, 4.807, 5.741], [4.27, 9.566, 3.56], [8.661, 0.031, 3.535], [2.312, 6.934, 7.245], [8.64, 2.062, 1.555], [9.442, 6.923, 4.872], [0.364, 0.792, 4.721], [8.0, 5.575, 8.696], [10.909, 9.491, 4.437], [0.107, 1.08, 1.708], [9.586, 7.32, 9.649], [2.455, 9.514, 5.882], [1.276, 1.703, 10.173], [3.715, 3.428, 10.982], [4.389, 8.639, 9.16], [3.391, 8.639, 0.825], [6.859, 7.794, 10.859], [6.059, 0.294, 4.865], [1.386, 9.467, 1.983], [6.861, 2.662, 9.962], [6.875, 8.592, 4.29], [2.241, 4.111, 8.38], [4.469, 4.127, 3.001], [1.873, 10.188, 10.759], [11.053, 2.308, 7.483], [5.357, 7.051, 2.116], [6.927, 5.486, 5.701], [10.701, 5.302, 7.415], [5.142, 10.324, 6.784]], "Sr": [[7.834, 2.214, 6.99], [1.749, 6.481, 10.434], [3.175, 1.296, 2.23], [9.222, 7.878, 1.773], [6.767, 4.529, 1.147], [4.391, 0.742, 9.094], [5.005, 5.457, 8.479], [9.945, 3.624, 9.981], [2.326, 6.789, 3.596], [7.617, 8.429, 7.438], [10.329, 3.872, 4.481], [0.12, 10.257, 7.655], [3.274, 1.751, 5.736], [8.702, 11.055, 10.189]]}}, "structure_relaxed_by_dft": {"cubic_cell_side_angstrom": 11.096, "positions_angstrom": {"N": [[1.348, 0.12, 9.555], [3.283, 7.465, 8.561], [7.878, 6.927, 9.765], [1.121, 2.766, 8.764], [6.358, 9.714, 5.489], [5.494, 8.35, 3.259], [9.722, 5.887, 8.648], [7.935, 2.287, 0.107], [2.84, 6.246, 5.844], [1.157, 10.947, 1.177], [1.246, 5.593, 7.965], [3.906, 3.715, 1.483], [3.646, 9.69, 10.501], [9.959, 10.956, 4.56], [7.445, 1.155, 4.147], [0.255, 8.771, 2.992], [7.445, 4.094, 9.264], [1.129, 10.31, 5.144], [0.688, 1.587, 3.259], [0.62, 1.717, 6.079], [9.391, 0.598, 1.958], [0.112, 2.119, 0.339], [7.659, 7.083, 4.83], [5.641, 0.87, 6.405], [3.371, 3.984, 4.264], [3.052, 4.445, 9.854], [6.752, 6.923, 1.205], [3.856, 7.113, 1.259], [10.191, 3.72, 7.175], [3.103, 9.541, 2.279], [4.724, 0.058, 3.793], [7.64, 4.031, 5.122], [1.618, 8.648, 0.438], [5.49, 9.558, 8.236], [3.398, 3.826, 7.154], [7.245, 6.006, 7.246], [3.421, 10.479, 6.77], [8.519, 3.264, 2.655]], "O": [[9.996, 6.245, 3.512], [10.42, 6.966, 10.996], [5.818, 3.121, 3.192], [3.326, 8.764, 4.71], [6.833, 1.327, 9.041], [5.415, 7.688, 10.044], [9.768, 8.757, 8.948], [7.595, 9.194, 11.079], [1.542, 8.333, 6.708], [5.288, 2.93, 10.416], [10.243, 6.035, 6.001], [5.244, 5.603, 2.948], [7.994, 9.581, 3.4], [9.964, 8.422, 5.291], [9.942, 1.269, 8.217], [5.301, 5.272, 5.769], [2.866, 1.948, 10.797]], "Si": [[7.328, 2.964, 3.854], [3.678, 4.808, 5.742], [4.248, 9.544, 3.549], [8.651, 0.04, 3.513], [2.305, 6.927, 7.267], [8.66, 2.075, 1.531], [9.439, 6.904, 4.865], [0.359, 0.785, 4.73], [7.992, 5.58, 8.652], [10.884, 9.481, 4.433], [0.108, 1.095, 1.722], [9.581, 7.287, 9.661], [2.447, 9.495, 5.879], [1.269, 1.723, 10.172], [3.726, 3.417, 10.971], [4.374, 8.641, 9.161], [3.369, 8.629, 0.809], [6.855, 7.777, 10.845], [6.05, 0.3, 4.845], [1.364, 9.458, 1.978], [6.873, 2.662, 9.932], [6.864, 8.59, 4.268], [2.242, 4.102, 8.376], [4.46, 4.131, 3.008], [1.863, 10.195, 10.748], [11.038, 2.31, 7.489], [5.331, 7.044, 2.105], [6.927, 5.487, 5.68], [10.701, 5.297, 7.407], [5.137, 10.307, 6.769]], "Sr": [[7.822, 2.239, 6.991], [1.749, 6.417, 10.511], [3.182, 1.287, 2.218], [9.201, 7.846, 1.779], [6.743, 4.507, 1.137], [4.394, 0.743, 9.07], [5.009, 5.478, 8.492], [9.939, 3.677, 10.0], [2.25, 6.736, 3.599], [7.644, 8.445, 7.433], [10.394, 3.879, 4.462], [0.123, 10.248, 7.657], [3.251, 1.754, 5.729], [8.699, 11.035, 10.173]]}}, "run_times": ["melt and quench on the learned potential PET-MAD-S 1.6 (with VASP's single points, to correct its pressure), 6 runs (95 to 102 atoms): 4,320 to 7,173 s each on 4 vCPUs (AMD EPYC, Intel Xeon).", "r²SCAN+rVV10 relaxation in VASP, 6 runs (95 to 102 atoms): 177 to 601 s each on 16 vCPUs (AMD EPYC, Intel Xeon).", "r²SCAN response to a field in VASP, 4 runs (95 to 102 atoms): 883 to 1,740 s each on 16 vCPUs (AMD EPYC, Intel Xeon).", "r²SCAN+rVV10 force constants in VASP, 4 runs (95 to 102 atoms): 521 to 1,198 s each on 16 vCPUs (AMD EPYC).", "r²SCAN+rVV10 elastic constants in VASP, 6 runs (95 to 102 atoms): 597 to 1,202 s each on 16 vCPUs (AMD EPYC, Intel Xeon).", "HSE06 levels in VASP, 4 runs (95 to 102 atoms): 157 to 200 s each on 16 vCPUs (AMD EPYC).", "r²SCAN optical spectrum in VASP, 4 runs (95 to 102 atoms): 470 to 792 s each on 16 vCPUs (AMD EPYC)."]}